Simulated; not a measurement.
{"formula": "Ba(XeF2)5(AsF6)2", "space_group": "Fmmm", "property": "Bader charges", "method": {"name": "r²SCAN, with Bader's analysis of the density", "program": "our DFT code", "known_error": "In our tests on over 100 crystals, our DFT code's and VASP's mean charges of an element differed by 0.01 e in the median, and by about 0.3 e at most, in perchlorates, where our DFT code's match a calculation with all the electrons."}, "notes": ["Sites are numbered by element in the order of the structure's list, and are given only where an element's atoms differ by 0.05 e or more.", "A Bader charge is not an oxidation state: in a salt it's usually smaller, and in an alloy it also counts how the atoms share the space.", "Our own script averages the atoms' charges, and gives any maximum of the density on a bond between two like atoms of a non-metal or metalloid to those atoms.", "The values leave out spin–orbit coupling.", "The remaining notes are on the crystal's structure and ground state.", "The gap of a halide in r²SCAN is typically 25 to 35% too narrow, by our tests."], "structure": {"cell": {"a": 11.845, "b": 13.784, "c": 13.551}, "sites": [["Ba", "4a", 0, 0, 0], ["As", "8d", 0.25, 0, 0.25], ["Xe", "4b", 0, 0, 0.5], ["Xe", "8c", 0, 0.25, 0.25], ["Xe", "8e", 0.25, 0.25, 0], ["F", "8h", 0, 0.3543, 0], ["F", "16m", 0, 0.1772, 0.1209], ["F", "16n", 0.1295, 0, 0.1749], ["F", "16o", 0.189, 0.1139, 0], ["F", "32p", 0.1889, 0.0892, 0.3228]], "relaxed_in": "r²SCAN", "starting_structure": "a measured one from the Crystallography Open Database"}, "values": {"mean_charges_e": {"Ba": 1.82, "As": 3.27, "Xe": 1.26, "F": -0.67}, "charges_of_unlike_sites_e": {"F1": -0.62, "F2": -0.62, "F3": -0.71, "F4": -0.62, "F5": -0.7}, "mean_basin_volumes_Å3": {"Ba": 23.1, "As": 5.0, "Xe": 33.8, "F": 15.4}}, "ground_state": {"method": "r²SCAN", "program": "our DFT code", "energy_above_hull_meV_per_atom": 0, "magnetic_order": "none"}, "notes_on_the_results": {"notes": ["The basins leave out 2% of the cell, where the density is under 0.001 electrons per bohr³."]}, "run_times": {"this_property": ["Our DFT code, r²SCAN single point with Bader charges (30 atoms, 75 k-points): 22 s on 16 vCPUs (AMD EPYC)."]}}